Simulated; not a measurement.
{"formula": "C32H26O2", "space_group": "P-1", "property": "spin–orbit splittings at the band edges", "method": {"name": "r²SCAN with spin–orbit coupling", "program": "dft", "known_error": "In our tests on 11 semiconductors with no atom heavier than tellurium, r²SCAN's split-off energies were typically 5% under the measured ones (in Carrier and Wei, arXiv:cond-mat/0403409), while its gaps are usually too narrow, and its spin splittings have had only one test against measurement (Sakano et al., arXiv:1205.3005)."}, "notes": ["The bands, and so the gap, were made self-consistent with spin–orbit coupling, with no atom moved.", "The crystal has an inversion, which with time reversal keeps every level twofold, so no band's spins are split.", "Coordinates of k are in the reciprocal axes of the conventional cell."], "caution": "The crystal's structure or ground state is in some doubt; see the notes after the results.", "values": {"r²SCAN_gap_without_the_coupling_eV": 1.69, "r²SCAN_gap_with_the_coupling_eV": 1.69, "valence_top_at": "zone-boundary point k = (−0.5, 0.5, 0.5)", "conduction_bottom_at": "zone-boundary point k = (−0.5, 0.5, 0.5)", "valence_spin_splitting_meV": 0, "valence_spin_splitting_coefficient_α_eV_Å": 0, "conduction_spin_splitting_meV": 0, "conduction_spin_splitting_coefficient_α_eV_Å": 0}, "structure": {"cell": {"a": 6.8, "b": 8.611, "c": 10.306, "alpha": 99.64, "beta": 97.93, "gamma": 107.76}, "sites": [["C", "2i", 0.0044, 0.1642, 0.0514], ["C", "2i", 0.0219, 0.3336, 0.1002], ["C", "2i", 0.0777, 0.2481, 0.6036], ["C", "2i", 0.1311, 0.7031, 0.5792], ["C", "2i", 0.1205, 0.2547, 0.7417], ["C", "2i", 0.1695, 0.9443, 0.0486], ["C", "2i", 0.1758, 0.1095, 0.0991], ["C", "2i", 0.1969, 0.4439, 0.1887], ["C", "2i", 0.208, 0.2017, 0.5227], ["C", "2i", 0.2864, 0.2108, 0.7971], ["C", "2i", 0.3378, 0.8831, 0.0975], ["C", "2i", 0.3571, 0.2301, 0.1882], ["C", "2i", 0.3683, 0.3921, 0.2318], ["C", "2i", 0.3751, 0.1584, 0.5806], ["C", "2i", 0.4135, 0.8959, 0.2282], ["C", "2i", 0.4167, 0.1591, 0.7177], ["H", "2i", -0.0049, 0.614, 0.6027], ["H", "2i", 0.0195, 0.2923, 0.8036], ["H", "2i", 0.1048, 0.623, 0.9361], ["H", "2i", 0.1688, 0.8259, 0.6459], ["H", "2i", 0.2071, 0.5721, 0.2247], ["H", "2i", 0.1801, 0.1976, 0.4161], ["H", "2i", 0.2652, 0.6593, 0.5923], ["H", "2i", 0.314, 0.2151, 0.9038], ["H", "2i", 0.3398, 0.95, 0.3025], ["H", "2i", 0.3986, 0.8177, 0.0215], ["H", "2i", 0.4904, 0.1917, 0.2186], ["H", "2i", 0.4775, 0.1236, 0.518], ["H", "2i", 0.5094, 0.4824, 0.2979], ["O", "2i", 0.0935, 0.7123, 0.4418]], "relaxed_in": "r²SCAN+rVV10", "starting_structure": "a measured one from the Crystallography Open Database"}, "ground_state": {"method": "r²SCAN+rVV10", "program": "dft", "energy_above_hull_meV_per_atom": 188, "magnetic_order": "none"}, "notes_on_the_results": {"notes": ["Without the coupling, neither edge is a threefold level that lies clear of the other bands, so no split-off energy is given.", "The remaining notes are on the crystal's structure and ground state.", "Its volume ends 7% smaller than in the measured structure from which it began. The calculation leaves out thermal and zero-point expansion.", "In our tests on crystals of molecules, so narrow a gap in r²SCAN+rVV10 was typically 25 to 40% narrower than HSE06's, which may itself be too narrow."]}, "run_times": {"this_property": ["r²SCAN single point, 2 runs (60 atoms): 7 s (24 k-points) and 21 s (72 k-points) on 16 vCPUs (AMD EPYC).", "r²SCAN single point with band energies, 3 runs (60 atoms, 24 k-points): from 10 s (bands at 30 k-points) to 18 s (bands at 76 k-points) on 16 vCPUs (AMD EPYC), summing to 40 s.", "r²SCAN+SOC single point with band energies (60 atoms, 24 k-points, with a search for the band edges over many further k-points): 16 s on 16 vCPUs (AMD EPYC).", "Together these used 22 vCPU-minutes."]}}